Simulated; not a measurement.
{"formula": "CdTe", "space_group": "P6_422", "property": "vacancy", "of": {"defect": "Te vacancy", "charge": 0}, "method": {"name": "r²SCAN+rVV10 supercell, relaxed in a fixed cell", "program": "dft", "known_error": "In 25 pure metals the vacancy's energy was 0.3 eV from the measured one on average and up to 1.1 eV off, and five vacancies other than O's in compounds with a gap were 0.2 to 1.1 eV too low; no alloy or metallic compound was checked, and of magnetic compounds only two oxides, whose O vacancies were 0.3 and 0.9 eV too high."}, "notes": ["Only the neutral defect was calculated, though in a crystal with a gap a charged one may cost less.", "The values leave out spin–orbit coupling.", "The remaining notes are on the crystal's structure and ground state.", "A real form can lie above another if it is made at high pressure or temperature. DFT can also misrank two forms, as r²SCAN puts rutile above anatase, and hcp Co above bcc.", "Without spin–orbit coupling, a narrow gap in r²SCAN+rVV10 of a compound of Sb, Te, Hg or Tl can be too wide as well as too narrow."], "values": {"formation_energy_with_its_atom_put_in_its_element_eV": null, "element_as": null, "change_of_net_moment_muB": null}, "structure": {"cell": {"a": 4.526, "c": 10.426}, "sites": [["Cd", "3c", 0.5, 0, 0], ["Te", "3d", 0.5, 0, 0.5]], "relaxed_in": "r²SCAN+rVV10", "starting_structure": "a calculated one from the Materials Project"}, "ground_state": {"method": "r²SCAN+rVV10", "program": "dft", "energy_above_hull_meV_per_atom": 72, "magnetic_order": "none"}, "notes_on_the_results": {"notes": ["Its energy isn't settled. The electrons or holes that it frees crowd the bands of so small a supercell, which can make its energy far too high. In a supercell of 72 atoms that repeats every 10.4 Å, the calculation gave 2.40 eV for the vacancy, against trigonal Te (space group P3_121). That is after 1.30 eV was taken off, by an estimate, for electrons or holes that crowd the bands. A lone vacancy's energy in this crystal may be very different, so nothing here counts as a value. A learned potential (PET-OMat) gave DFT its first guess.", "The remaining notes are on the crystal's structure and ground state.", "The crystal's relaxation began in space group P3_121 with 6 atoms in the primitive cell, and ended within 0.03 Å of the higher symmetry of space group P6_422.", "The crystal lies 72 meV per atom above another structure of this formula, a measured one (COD 9008840) in space group F-43m."]}, "run_times": {"this_property": ["The learned potential PET-OMat, relaxations of a supercell with a vacancy (71 atoms, 1 defect position): 60 s on 16 vCPUs (AMD EPYC).", "r²SCAN+rVV10 relaxation in a fixed cell, 4 runs (12 k-points): from 2.1 min (72 atoms, 5 steps) to 3.0 min (71 atoms, 7 steps) on 16 vCPUs (AMD EPYC), summing to 10 min.", "r²SCAN+rVV10 single point, 9 runs (71 atoms): from 68 s (12 k-points) to 4.0 min (12 k-points, spin-polarised) on 16 vCPUs (AMD EPYC), summing to 20 min.", "r²SCAN+rVV10 single point, 2 runs (6 atoms): 8 s (288 k-points) and 11 s (144 k-points) on 4 vCPUs (AMD EPYC).", "Together these used 8.3 vCPU-hours.", "Its runs, timed or not, include those on the perfect crystal, but not any shared ones behind its element's energy."]}}